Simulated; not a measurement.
{"formula": "K2Li2SrF7", "space_group": "C2/m", "property": "band gap", "method": {"name": "HSE06, without phonons or spin–orbit coupling", "program": "dft", "known_error": "We have no test on such magnets, and in our tests on 44 magnetic insulators of 3d metals HSE06 missed the measured gap by 0.7 eV on average."}, "notes": ["Coordinates of k are in the reciprocal axes of the conventional cell.", "The remaining notes are on the crystal's structure and ground state.", "r²SCAN can choose the wrong magnetic order, or give one to a crystal that really has none."], "caution": "The crystal's structure or ground state is in some doubt; see the notes after the results.", "structure": {"cell": {"a": 20.834, "b": 3.985, "c": 3.818, "beta": 97.49}, "sites": [["K", "4i", 0.1822, 0, 0.1928], ["Li", "4i", 0.3998, 0, 0.3833], ["Sr", "2a", 0, 0, 0], ["F", "2d", 0, 0.5, 0.5], ["F", "4i", 0.0851, 0, 0.6039], ["F", "4i", 0.3095, 0, 0.2893], ["F", "4i", 0.4209, 0, 0.8885]], "relaxed_in": "r²SCAN", "starting_structure": "a calculated one from the Alexandria database"}, "values": {"band_gap_eV": 0.6, "gap_type": "direct", "valence_top_at": "zone-boundary point k = (1, 0, 0)", "conduction_bottom_at": "zone-boundary point k = (1, 0, 0)", "least_direct_gap_eV": 0.6, "sizes_of_the_largest_moments_within_atomic_spheres_μB": {"F": 0.48}}, "ground_state": {"method": "r²SCAN", "program": "dft", "energy_above_hull_meV_per_atom": 39, "band_gap_eV": 0.16, "magnetic_order": "ferromagnetic", "kind_of_order_is_decided_in_this_method": false}, "notes_on_the_results": {"notes": ["Both edges belong to the minority spin.", "The remaining notes are on the crystal's structure and ground state.", "The crystal's relaxation began in space group I4/mmm with 12 atoms in the primitive cell, and didn't keep that symmetry.", "The magnetic order is undecided, since the lowest states are too close to rank with confidence.", "The gap depends on the order: in r²SCAN and on the same k-points, another state, with opposed spins and no net moment, has a gap that is 0.07 eV wider."]}, "run_times": {"this_property": ["HSE06 single point with band energies, 2 runs (12 atoms, 49 k-points, spin-polarised): 28 s (bands at 5 k-points) and 33 s (bands at 9 k-points) on 16 vCPUs (Intel Xeon)."]}}